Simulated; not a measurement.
{"formula": "Zn2SnSiN4", "space_group": "Pmn2_1", "property": "point defect", "of": {"defect": "Zn on Sn's site"}, "method": {"name": "HSE06 supercell at one k-point, with the atoms held where r²SCAN left them after a search in PBEsol, and corrected for its size", "program": "VASP 6.6.1, with our DFT code for the band gap and the permittivities, and pydefect 0.10.1 for the correction", "known_error": "This sort of defect wasn't checked systematically, but donors' levels deeper than 0.1 eV were 0.3 eV from measured ones on average, and anion vacancies' 0.5 eV; it binds localised holes less deeply than our study in r²SCAN, by up to 2 eV in the widest gaps."}, "notes": ["Charges from 0 to −2 were calculated, in a supercell of 64 atoms whose images lie 10.0 Å apart. There, at one mean-value k-point, away from Γ, VASP relaxed nine defect structures with PBEsol, and then, with r²SCAN, the best at each charge that the defect held. A relaxation stops, often at its first step in the second functional, once it is predicted to gain under 4 meV more in the first or 8 meV in the second, and that gain is counted. One that runs out of steps may have up to 50 meV left. The size correction (after Kumagai and Oba) uses a static permittivity of 9.6 to 11.1 by axis.", "VASP then ran HSE06 on three of the defect's structures and on the perfect cell, with the atoms held. Those are the states that were stable in r²SCAN or might become so, and the hybrid hasn't tested any other charge. The valence-band top is the perfect cell's highest level, moved by r²SCAN's step from its k-point to the true top, and the gap of 2.6 eV is HSE06's by our DFT code. These values leave out spin–orbit coupling, which hardly changes the ground state's gap.", "Only the nearest neighbours are listed, so longer bonds may be left out.", "The remaining notes are on the crystal's structure and ground state.", "The gap in r²SCAN is typically 20 to 30% too narrow, by our tests."], "caution": "Some of these results are doubtful; see the notes after them.", "structure": {"cell": {"a": 6.348, "b": 5.623, "c": 5.256}, "sites": [["Zn", "4b", 0.2486, 0.1654, 0], ["Sn", "2a", 0, 0.347, 0.5001], ["Si", "2a", 0, 0.6733, 0.0013], ["N", "2a", 0, 0.3771, 0.8934], ["N", "2a", 0, 0.6765, 0.3331], ["N", "4b", 0.2246, 0.8224, 0.8881]], "relaxed_in": "r²SCAN", "starting_structure": "a calculated one from the Alexandria database"}, "values": {"host_band_gap_eV": 2.55, "stable_charges": [0, -1, -2], "further_charges_may_be_stable": true, "transition_levels": [{"charges": "0/-1", "above_valence_band_eV": null, "below_conduction_band_eV": null}, {"charges": "-1/-2", "above_valence_band_eV": 0.96, "below_conduction_band_eV": 1.6}]}, "ground_state": {"method": "r²SCAN", "program": "our DFT code", "energy_above_hull_meV_per_atom": 21, "magnetic_order": "none"}, "notes_on_the_results": {"notes": ["As the Fermi level rises through the gap, the defect's charge goes from 0 to −1, then −2. (0/−1) isn't settled: at a charge of 0, a further hole may well be held like the one before it, but this method can't show by how much. (−1/−2) lies 0.96 eV above the valence-band top and 1.60 eV below the conduction-band bottom. It isn't known whether the defect can turn positive.", "Counting from the valence-band top, the study from r²SCAN's energies, in the same gap, has (0/−1) not settled; (−1/−2) at 1.03 eV. That study's energy at a charge of −1 isn't plain r²SCAN's, whose self-interaction tends to spread a carrier. The trapped hole's energy is taken from its orbital, as calculated in the same structure without that carrier.", "At a charge of −2, it has 4 N at 2.03 to 2.06 Å, where Sn had 4 N at 2.05 to 2.08 Å. At a charge of −1, with one unpaired electron and 51% of the atoms' spin on one N, it has 4 N at 2.02 to 2.17 Å, where Sn had 4 N at 2.05 to 2.08 Å.", "With self-interaction taken out, the study in r²SCAN traps a hole 1.03 eV from the valence-band top, at a charge of −1. Methods can differ by half an eV or more on such a carrier, even on one structure.", "HSE06 often makes so wide a gap too narrow, by a few tenths of an eV or, in the widest, by over 2 eV, so levels may lie further from one edge or both than is given, and one just inside the true gap may be missed."]}, "run_times": {"this_property": ["Our DFT code, r²SCAN single point (16 atoms, 48 k-points): 18 s on 4 vCPUs (Intel Xeon Platinum 8124M).", "Our DFT code, HSE06 single point (16 atoms, 54 k-points): 41 s on 16 vCPUs (AMD EPYC).", "Our DFT code, r²SCAN single point with band energies (16 atoms, 108 k-points, bands at 4 k-points): 18 s on 4 vCPUs (AMD EPYC).", "Our DFT code, r²SCAN DFPT Γ-point phonons, permittivity and Born charges with their ground state (16 atoms, 96 k-points, further k-points of its own for the field's response): 69 s on 16 vCPUs (AMD EPYC).", "pydefect, finite-size charge corrections, 17 runs: 2 to 3 s each on 4 vCPUs, summing to 38 s.", "Its runs, timed or not, include those on the perfect crystal, and the semilocal search for the defect's structures."]}}